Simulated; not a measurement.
{"formula": "C26H24N6O8", "space_group": "P-1", "property": "spin–orbit splittings at the band edges", "method": {"name": "r²SCAN with spin–orbit coupling", "program": "dft", "known_error": "In our tests on 11 semiconductors with no atom heavier than tellurium, r²SCAN's split-off energies were typically 5% under the measured ones (in Carrier and Wei, arXiv:cond-mat/0403409), while its gaps are usually too narrow, and its spin splittings have had only one test against measurement (Sakano et al., arXiv:1205.3005)."}, "notes": ["The bands, and so the gap, were made self-consistent with spin–orbit coupling, with no atom moved.", "The crystal has an inversion, which with time reversal keeps every level twofold, so no band's spins are split.", "Coordinates of k are in the reciprocal axes of the conventional cell.", "The remaining notes are on the crystal's structure and ground state.", "In a crystal of molecules, the gap in r²SCAN+rVV10 was typically 35 to 45% narrower than by G₀W₀ in our tests."], "caution": "The crystal's structure or ground state is in some doubt; see the notes after the results.", "values": {"r²SCAN_gap_without_the_coupling_eV": 2.26, "r²SCAN_gap_with_the_coupling_eV": 2.26, "valence_top_at": "near k = (0.46, 0.46, 0)", "conduction_bottom_at": "near k = (0.49, 0.49, 0.11)", "valence_spin_splitting_meV": 0, "valence_spin_splitting_coefficient_α_eV_Å": 0, "conduction_spin_splitting_meV": 0, "conduction_spin_splitting_coefficient_α_eV_Å": 0}, "structure": {"cell": {"a": 6.486, "b": 7.034, "c": 13.416, "alpha": 82.06, "beta": 87.32, "gamma": 66}, "sites": [["C", "2i", 0.0469, 0.149, 0.0726], ["C", "2i", 0.2171, 0.532, 0.2503], ["C", "2i", 0.2212, 0.1879, 0.3384], ["C", "2i", 0.2174, 0.0561, 0.4252], ["C", "2i", 0.2402, 0.3767, 0.3436], ["C", "2i", 0.2356, 0.1096, 0.5192], ["C", "2i", 0.2374, 0.8063, 0.8137], ["C", "2i", 0.2645, 0.4287, 0.4372], ["C", "2i", 0.262, 0.2949, 0.5229], ["C", "2i", 0.2778, 0.0715, 0.0341], ["C", "2i", 0.3307, 0.6541, 0.9103], ["C", "2i", 0.3247, 0.1465, 0.9376], ["C", "2i", 0.4548, 0.9251, 0.0962], ["H", "2i", 0.0932, 0.9152, 0.1972], ["H", "2i", 0.1316, 0.6134, 0.0431], ["H", "2i", 0.2046, 0.1483, 0.265], ["H", "2i", 0.2003, 0.9112, 0.4188], ["H", "2i", 0.1905, 0.2594, 0.8879], ["H", "2i", 0.2338, 0.0098, 0.5879], ["H", "2i", 0.228, 0.7237, 0.7519], ["H", "2i", 0.2806, 0.5734, 0.4429], ["H", "2i", 0.3339, 0.8995, 0.7897], ["H", "2i", 0.4171, 0.4926, 0.895], ["H", "2i", 0.4467, 0.6937, 0.9509], ["H", "2i", 0.423, 0.8644, 0.1713], ["O", "2i", 0.1815, 0.4835, 0.168], ["O", "2i", 0.2306, 0.7004, 0.2643], ["O", "2i", 0.2839, 0.237, 0.6966], ["O", "2i", 0.2961, 0.5248, 0.6213], ["N", "2i", 0.0089, 0.9383, 0.8431], ["N", "2i", 0.1255, 0.6832, 0.9694], ["N", "2i", 0.2828, 0.3562, 0.6203]], "relaxed_in": "r²SCAN+rVV10", "starting_structure": "a measured one from the Crystallography Open Database"}, "ground_state": {"method": "r²SCAN+rVV10", "program": "dft", "energy_above_hull_meV_per_atom": 292, "magnetic_order": "none"}, "notes_on_the_results": {"notes": ["Without the coupling, neither edge is a threefold level that lies clear of the other bands, so no split-off energy is given.", "The remaining notes are on the crystal's structure and ground state.", "Its volume ends 8% smaller and its cell's a ends 7% shorter than in the measured structure from which it began. The calculation leaves out thermal and zero-point expansion."]}, "run_times": {"this_property": ["r²SCAN single point, 2 runs (64 atoms): 5 s (18 k-points) and 20 s (80 k-points) on 16 vCPUs (AMD EPYC).", "r²SCAN single point with band energies, 3 runs (64 atoms, 18 k-points): from 8 s (bands at 15 k-points) to 20 s (bands at 86 k-points) on 16 vCPUs (AMD EPYC), summing to 45 s.", "r²SCAN+SOC single point with band energies (64 atoms, 18 k-points, with a search for the band edges over many further k-points): 26 s on 16 vCPUs (AMD EPYC).", "Together these used 26 vCPU-minutes."]}}